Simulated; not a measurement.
{"series": "Core levels after a step on several surfaces: first Zr(NEtMe)₄ binds at X–H and loses NEtMe as HNEtMe; and in this step the grafted group loses NEtMe as HNEtMe to another X–H", "what_changes": "the surface", "about": "These values are gathered from the members' own records, and the series may have further members that aren't given here. A pair of members is compared in the methods that have both. The methods disagree on it if two put it in opposite orders, each by more than any stated margin, and it's otherwise too close to tell if one is within that margin. Signs are counted likewise. A percentage is null where the mean size is within the margin. Agreement between methods doesn't show that they're right.", "quantities": [{"quantity": "Zr 3d5/2 binding energy from the clean face's vacuum level, in eV", "methods_and_checks": ["Plane-wave PAW DFT in VASP 6.6.1, as the difference of total energies with and without a core hole, corrected on a surface for the hole's periodic images. Each functional takes the same structure, which r²SCAN+rVV10 in our DFT code relaxed, mostly from a learned potential's proposal. Each element's binding energies are tied to one measured line, so the functionals' agreement on their size shows little, and it's their changes between members that test them. The runs have a frozen core, and on our test molecules r²SCAN's 2p shifts of Al, Si, P and S were on average 6 to 7% larger than all-electron PySCF's, by up to 0.6 eV, and some metals' were off by as large a share or more. A small shift whose initial- and final-state parts nearly cancel can be off by a larger one. A member with unlike atoms of an element gives the sort that its note names. Unless the quantity names an element, that atom can be of another element from one member to the next, as the one that binds comes first. Outside metals each face has its own zero, its vacuum level, so a change of binding energy between faces includes that of their potentials, and spectra wouldn't show it as it stands. Members can differ in their site and coverage, and their own records have the known errors."], "members": [{"member": "amorphous InGaZnO₄ with 6.9 OH per nm²", "note": "3d5/2 of Zr in C6H16N2Zr, bonded to 2 N, and to 2 O of the surface; its own record has a doubt; its sort is unchecked against measurements", "r²SCAN": 185.22, "HSE06": 185.26, "PBEsol": 184.89}, {"member": "amorphous SiO₂ with 4.1 OH per nm²", "note": "3d5/2 of Zr in C6H16N2Zr, bonded to 2 N, and to 2 O of the surface; its sort is unchecked against measurements", "r²SCAN": 186.67, "HSE06": 186.68, "PBEsol": 186.35}, {"member": "hydroxylated hexagonal La₂O₃(0001), with 10.0 OH per nm²", "note": "3d5/2 of Zr in C6H16N2Zr, bonded to 2 N, and to 3 O of the surface; its own record has a doubt; its sort is unchecked against measurements. Its energy was slow to settle, as La₂O₃'s is without a hole too.", "r²SCAN": 183.7, "HSE06": 183.68, "PBEsol": 183.41}], "agreement": {"margin": 0.1, "all methods": {"on_each_member's_sign": {"agree": 3, "disagree": 0}, "on_each_pair's_order": {"agree": 3, "disagree": 0}}, "HSE06 against r²SCAN": {"on_each_member's_sign": {"agree": 3, "disagree": 0}, "on_each_pair's_order": {"agree": 3, "disagree": 0}, "mean_difference": 0.01, "mean_absolute_difference_as_percent_of_the_mean_size": 0.0, "mean_absolute_difference_in_changes_between_members_as_percent_of_their_mean_size": 2.0}, "PBEsol against r²SCAN": {"on_each_member's_sign": {"agree": 3, "disagree": 0}, "on_each_pair's_order": {"agree": 3, "disagree": 0}, "mean_difference": -0.313, "mean_absolute_difference_as_percent_of_the_mean_size": 0.2, "mean_absolute_difference_in_changes_between_members_as_percent_of_their_mean_size": 1.3}}}, {"quantity": "N 1s binding energy from the clean face's vacuum level, in eV", "methods_and_checks": ["Plane-wave PAW DFT in VASP 6.6.1, as the difference of total energies with and without a core hole, corrected on a surface for the hole's periodic images. Each functional takes the same structure, which r²SCAN+rVV10 in our DFT code relaxed, mostly from a learned potential's proposal. Each element's binding energies are tied to one measured line, so the functionals' agreement on their size shows little, and it's their changes between members that test them. The runs have a frozen core, and on our test molecules r²SCAN's 2p shifts of Al, Si, P and S were on average 6 to 7% larger than all-electron PySCF's, by up to 0.6 eV, and some metals' were off by as large a share or more. A small shift whose initial- and final-state parts nearly cancel can be off by a larger one. A member with unlike atoms of an element gives the sort that its note names. Unless the quantity names an element, that atom can be of another element from one member to the next, as the one that binds comes first. Outside metals each face has its own zero, its vacuum level, so a change of binding energy between faces includes that of their potentials, and spectra wouldn't show it as it stands. Members can differ in their site and coverage, and their own records have the known errors."], "members": [{"member": "amorphous InGaZnO₄ with 6.9 OH per nm²", "note": "1s of N in C6H16N2Zr, bonded to 2 C and Zr; its own record has a doubt; its sort is unchecked against measurements", "r²SCAN": 402.2, "HSE06": 402.28, "PBEsol": 402.33}, {"member": "amorphous SiO₂ with 4.1 OH per nm²", "note": "1s of N in C6H16N2Zr, bonded to 2 C and Zr; its sort is unchecked against measurements", "r²SCAN": 403.27, "HSE06": 403.32, "PBEsol": 403.42}, {"member": "hydroxylated hexagonal La₂O₃(0001), with 10.0 OH per nm²", "note": "1s of N in C6H16N2Zr, bonded to 2 C and Zr; its own record has a doubt; its sort is unchecked against measurements. Its energy was slow to settle, as La₂O₃'s is without a hole too.", "r²SCAN": 400.77, "HSE06": 400.82, "PBEsol": 400.93}], "agreement": {"margin": 0.1, "all methods": {"on_each_member's_sign": {"agree": 3, "disagree": 0}, "on_each_pair's_order": {"agree": 3, "disagree": 0}}, "HSE06 against r²SCAN": {"on_each_member's_sign": {"agree": 3, "disagree": 0}, "on_each_pair's_order": {"agree": 3, "disagree": 0}, "mean_difference": 0.06, "mean_absolute_difference_as_percent_of_the_mean_size": 0.0, "mean_absolute_difference_in_changes_between_members_as_percent_of_their_mean_size": 1.2}, "PBEsol against r²SCAN": {"on_each_member's_sign": {"agree": 3, "disagree": 0}, "on_each_pair's_order": {"agree": 3, "disagree": 0}, "mean_difference": 0.147, "mean_absolute_difference_as_percent_of_the_mean_size": 0.0, "mean_absolute_difference_in_changes_between_members_as_percent_of_their_mean_size": 1.2}}}, {"quantity": "C 1s binding energy from the clean face's vacuum level, in eV", "methods_and_checks": ["Plane-wave PAW DFT in VASP 6.6.1, as the difference of total energies with and without a core hole, corrected on a surface for the hole's periodic images. Each functional takes the same structure, which r²SCAN+rVV10 in our DFT code relaxed, mostly from a learned potential's proposal. Each element's binding energies are tied to one measured line, so the functionals' agreement on their size shows little, and it's their changes between members that test them. The runs have a frozen core, and on our test molecules r²SCAN's 2p shifts of Al, Si, P and S were on average 6 to 7% larger than all-electron PySCF's, by up to 0.6 eV, and some metals' were off by as large a share or more. A small shift whose initial- and final-state parts nearly cancel can be off by a larger one. A member with unlike atoms of an element gives the sort that its note names. Unless the quantity names an element, that atom can be of another element from one member to the next, as the one that binds comes first. Outside metals each face has its own zero, its vacuum level, so a change of binding energy between faces includes that of their potentials, and spectra wouldn't show it as it stands. Members can differ in their site and coverage, and their own records have the known errors."], "members": [{"member": "amorphous InGaZnO₄ with 6.9 OH per nm²", "note": "1s of C in C6H16N2Zr, bonded to 3 H and N; its own record has a doubt; its sort is unchecked against measurements", "r²SCAN": 290.18, "HSE06": 290.26, "PBEsol": 290.08}, {"member": "amorphous SiO₂ with 4.1 OH per nm²", "note": "1s of C in C6H16N2Zr, bonded to 3 H and N; its sort is unchecked against measurements", "r²SCAN": 290.8, "HSE06": 290.82, "PBEsol": 290.74}, {"member": "hydroxylated hexagonal La₂O₃(0001), with 10.0 OH per nm²", "note": "1s of C in C6H16N2Zr, bonded to 3 H and N; its own record has a doubt; its sort is unchecked against measurements. Its energy was slow to settle, as La₂O₃'s is without a hole too.", "r²SCAN": 289.03, "HSE06": 289.07, "PBEsol": 288.97}], "agreement": {"margin": 0.1, "all methods": {"on_each_member's_sign": {"agree": 3, "disagree": 0}, "on_each_pair's_order": {"agree": 3, "disagree": 0}}, "HSE06 against r²SCAN": {"on_each_member's_sign": {"agree": 3, "disagree": 0}, "on_each_pair's_order": {"agree": 3, "disagree": 0}, "mean_difference": 0.0467, "mean_absolute_difference_as_percent_of_the_mean_size": 0.0, "mean_absolute_difference_in_changes_between_members_as_percent_of_their_mean_size": 3.4}, "PBEsol against r²SCAN": {"on_each_member's_sign": {"agree": 3, "disagree": 0}, "on_each_pair's_order": {"agree": 3, "disagree": 0}, "mean_difference": -0.0733, "mean_absolute_difference_as_percent_of_the_mean_size": 0.0, "mean_absolute_difference_in_changes_between_members_as_percent_of_their_mean_size": 2.3}}}, {"quantity": "shift from the substrate's own line, of a surface atom that the species has changed, in eV", "methods_and_checks": ["Plane-wave PAW DFT in VASP 6.6.1, as the difference of total energies with and without a core hole, corrected on a surface for the hole's periodic images. Each functional takes the same structure, which r²SCAN+rVV10 in our DFT code relaxed, mostly from a learned potential's proposal. Each element's binding energies are tied to one measured line, so the functionals' agreement on their size shows little, and it's their changes between members that test them. The runs have a frozen core, and on our test molecules r²SCAN's 2p shifts of Al, Si, P and S were on average 6 to 7% larger than all-electron PySCF's, by up to 0.6 eV, and some metals' were off by as large a share or more. A small shift whose initial- and final-state parts nearly cancel can be off by a larger one. A member with unlike atoms of an element gives the sort that its note names. Unless the quantity names an element, that atom can be of another element from one member to the next, as the one that binds comes first. Outside metals each face has its own zero, its vacuum level, so a change of binding energy between faces includes that of their potentials, and spectra wouldn't show it as it stands. Members can differ in their site and coverage, and their own records have the known errors."], "members": [{"member": "amorphous InGaZnO₄ with 6.9 OH per nm²", "note": "1s of surface O bonded to Ga, and to Zr of the species; the mean of 1 at -0.04 and 1 at 0.49 in r²SCAN; its own record has a doubt; its sort is unchecked against measurements", "r²SCAN": 0.23, "HSE06": 0.26, "PBEsol": 0.2}, {"member": "amorphous SiO₂ with 4.1 OH per nm²", "note": "1s of surface O bonded to Si, and to Zr of the species; its sort is unchecked against measurements", "r²SCAN": -1.58, "HSE06": -1.53, "PBEsol": -1.49}, {"member": "hydroxylated hexagonal La₂O₃(0001), with 10.0 OH per nm²", "note": "1s of surface O bonded to 2 La, and to Zr of the species; its own record has a doubt; its sort is unchecked against measurements. Its energy was slow to settle, as La₂O₃'s is without a hole too.", "r²SCAN": 0.35, "HSE06": 0.38, "PBEsol": 0.28}], "agreement": {"margin": 0.1, "all methods": {"on_each_member's_sign": {"agree": 3, "disagree": 0}, "on_each_pair's_order": {"agree": 2, "disagree": 0, "too_close_to_tell": 1}}, "HSE06 against r²SCAN": {"on_each_member's_sign": {"agree": 3, "disagree": 0}, "on_each_pair's_order": {"agree": 3, "disagree": 0}, "mean_difference": 0.0367, "mean_absolute_difference_as_percent_of_the_mean_size": 5.1, "mean_absolute_difference_in_changes_between_members_as_percent_of_their_mean_size": 1.0}, "PBEsol against r²SCAN": {"on_each_member's_sign": {"agree": 3, "disagree": 0}, "on_each_pair's_order": {"agree": 2, "disagree": 0, "too_close_to_tell": 1}, "mean_difference": -0.00333, "mean_absolute_difference_as_percent_of_the_mean_size": 8.8, "mean_absolute_difference_in_changes_between_members_as_percent_of_their_mean_size": 8.3}}}]}